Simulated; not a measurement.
{"formula": "YZnInSe3", "space_group": "Cmcm", "property": "electronic permittivity and Born charges", "method": {"name": "HSE06 perturbation theory, with the ions held, on the structure from r²SCAN+rVV10", "program": "dft", "known_error": "In our tests of HSE06 on 19 crystals without moments, the electronic permittivity was typically 2% from the measured one, and at worst 35% too low."}, "notes": ["The indices and the reflectance, at normal incidence, hold well below the gap and above the vibrations, and the polarisability is by Clausius and Mossotti's relation. A single permittivity is a mean over directions, and the single index and the reflectance follow from the mean electronic permittivity. The principal indices are listed lowest first, and the birefringence is their spread.", "Tensors have x along a and y in the plane of a and b, and a Born tensor is that of the atom at its site's listed position, with a row for each direction of the field. An element's sites are numbered in the structure's order.", "The structure's stability wasn't tested in HSE06.", "The remaining notes are on the crystal's structure and ground state.", "The gap in r²SCAN+rVV10 is typically 20 to 30% too narrow, by our tests."], "caution": "Some of these results are doubtful; see the notes after them.", "structure": {"cell": {"a": 4.067, "b": 14.257, "c": 10.819}, "sites": [["Y", "4a", 0, 0, 0], ["Zn", "4c", 0, 0.4617, 0.25], ["In", "4c", 0, 0.7504, 0.25], ["Se", "4c", 0, 0.0675, 0.25], ["Se", "8f", 0, 0.3673, 0.0628]], "relaxed_in": "r²SCAN+rVV10", "starting_structure": "a calculated one from the Open Quantum Materials Database"}, "values": {"electronic_permittivity": 7.48, "refractive_index": 2.74, "principal_refractive_indices": [2.69, 2.73, 2.785], "birefringence": 0.095, "reflectance_below_the_gap": 0.216, "electronic_polarisability_Å3_per_formula_unit": 25.6, "electronic_permittivity_tensor": [[7.75, 0, 0], [0, 7.45, 0], [0, 0, 7.24]], "born_charges_e": [{"site": "Y", "mean": 3.62, "tensor": [[4.08, 0, 0], [0, 2.51, 0.2], [0, -0.8, 4.29]]}, {"site": "Zn", "mean": 1.8, "tensor": [[2.08, 0, 0], [0, 1.62, 0], [0, 0, 1.7]]}, {"site": "In", "mean": 2.41, "tensor": [[2.48, 0, 0], [0, 2.74, 0], [0, 0, 2.02]]}, {"site": "Se1", "mean": -2.57, "tensor": [[-2.63, 0, 0], [0, -2.04, 0], [0, 0, -3.05]]}, {"site": "Se2", "mean": -2.63, "tensor": [[-3.0, 0, 0], [0, -2.41, 0.3], [0, 0.76, -2.48]]}]}, "ground_state": {"method": "r²SCAN+rVV10", "program": "dft", "energy_above_hull_meV_per_atom": 60, "magnetic_order": "none"}, "notes_on_the_results": {"notes": ["Those differ slightly, which adds to the error of any difference between the runs, and can by itself fail a check.", "The field's k-mesh was a little too coarse. So HSE06's response is corrected by two thirds of the change that r²SCAN shows from that mesh to a converged one, since HSE06's electronic permittivity changed by about that share in our tests. Uncorrected, the mean electronic permittivity is 7.29."]}, "run_times": {"this_property": ["HSE06 single point (12 atoms, 20 k-points): 23 s on 16 vCPUs (Intel Xeon).", "HSE06 DFPT permittivity and Born charges with their ground state (12 atoms, 20 k-points): 18 min on 16 vCPUs (Intel Xeon).", "r²SCAN DFPT permittivity and Born charges with their ground state (12 atoms, 20 k-points): 1.8 min on 16 vCPUs (Intel Xeon).", "r²SCAN DFPT permittivity and Born charges with their ground state (12 atoms, 81 k-points, further k-points of its own for the field's response): 38 s on 16 vCPUs (AMD EPYC).", "Together these used 5.4 vCPU-hours."]}}